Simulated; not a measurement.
{"formula": "BaCuScS3", "space_group": "Cmcm", "property": "point defect", "of": {"defect": "K on Ba's site"}, "method": {"name": "HSE06 supercell at one k-point, with the atoms held where r²SCAN left them after a search in PBEsol, and corrected for its size", "program": "VASP 6.6.1, with our DFT code for the band gap and the permittivities, and pydefect 0.10.1 for the correction", "known_error": "Only two deep acceptors' levels were checked, which were 0.06 and 0.13 eV deeper than measured."}, "notes": ["Charges from +1 to −1 were calculated, in a supercell of 60 atoms whose images lie 9.8 Å apart. There, at one mean-value k-point, away from Γ, VASP relaxed eight defect structures with PBEsol, and then, with r²SCAN, the best at each charge that the defect held. A relaxation stops, often at its first step in the second functional, once it is predicted to gain under 4 meV more in the first or 8 meV in the second, and that gain is counted. One that runs out of steps may have up to 50 meV left. The size correction (after Kumagai and Oba) uses a static permittivity of 13.6 to 19.8 by axis.", "Only the nearest neighbours are listed, so longer bonds may be left out.", "A shallow level's depth isn't the hybrid's own, since the model takes its mass and permittivity from the study in r²SCAN.", "The remaining notes are on the crystal's structure and ground state.", "r²SCAN puts Cu's and Ag's filled d levels too high, so such a compound's gap is typically 0.6 to 1.1 eV too narrow, and can close."], "caution": "Some of these results are doubtful; see the notes after them.", "values": {"host_band_gap_eV": 1.77, "stable_charges": [0, -1], "transition_levels": [{"charges": "0/-1", "above_valence_band_eV": 0.03, "below_conduction_band_eV": 1.74, "kind": "shallow acceptor"}]}, "structure": {"cell": {"a": 3.894, "b": 13.446, "c": 9.804}, "sites": [["Ba", "4c", 0, 0.256, 0.25], ["Cu", "4c", 0, 0.5329, 0.25], ["Sc", "4a", 0, 0, 0], ["S", "4c", 0, 0.9375, 0.25], ["S", "8f", 0, 0.3732, 0.5544]], "relaxed_in": "r²SCAN", "starting_structure": "a calculated one from the Materials Project"}, "ground_state": {"method": "r²SCAN", "program": "our DFT code", "energy_above_hull_meV_per_atom": 0, "magnetic_order": "none"}, "notes_on_the_results": {"notes": ["VASP then ran HSE06 on two of the defect's structures and on the perfect cell, with the atoms held. Those are the states that were stable in r²SCAN or might become so, and the hybrid hasn't tested any other charge. The valence-band top is the perfect cell's highest level, moved by r²SCAN's step from its k-point to the true top, and the gap of 1.8 eV is HSE06's by our DFT code.", "As the Fermi level rises through the gap, the defect's charge goes from 0 to −1. (0/−1) is shallow: no deeper state of its hole was found, and a hydrogen-like model with a calculated band mass of 0.69 free-electron masses binds it by roughly 0.032 eV. No positive state was found to be stable in the gap.", "Counting from the valence-band top, the study from r²SCAN's energies, in the same gap, has (0/−1) shallow, about 0.032 eV from the valence-band top by a hydrogen-like model.", "At a charge of −1, it has 8 S at 3.14 to 3.39 Å, 3 Cu at 3.56 to 3.75 Å and 2 Ba at 3.78 Å, where Ba had 8 S at 3.12 to 3.38 Å, 3 Cu at 3.58 to 3.72 Å and 2 Ba at 3.89 Å.", "In HSE06 some of the charge is in a band at a charge of 0, so that state is left out.", "These further numbers aren't settled. A state at a charge of 0 isn't counted, since some of the charge is in a band. If it is counted, then by HSE06's own states, at 0 and −1, (0/−1) lies 0.01 eV above the valence-band top. The energy of so spread a hole depends on the cell. At its one k-point, the perfect crystal's highest filled level lies 0.21 eV below the valence-band top, and the hole gains up to 0.10 eV by exchange with itself."]}, "run_times": {"this_property": ["Our DFT code, r²SCAN single point (12 atoms, 48 k-points): 8 s on 4 vCPUs (AMD EPYC).", "Our DFT code, HSE06 single point with band energies (12 atoms, 81 k-points, bands at 1 k-point): 2.0 min on 16 vCPUs (AMD EPYC).", "Our DFT code, r²SCAN single point with band energies (12 atoms, 96 k-points, bands at 4 k-points): 14 s on 4 vCPUs (AMD EPYC).", "Our DFT code, r²SCAN DFPT Γ-point phonons, permittivity and Born charges with their ground state (12 atoms, 96 k-points, further k-points of its own for the field's response): 51 s on 16 vCPUs (AMD EPYC).", "pydefect, finite-size charge corrections, 9 runs: 2 to 3 s each on 4 vCPUs, summing to 19 s.", "Its runs, timed or not, include those on the perfect crystal, and the semilocal search for the defect's structures."]}}